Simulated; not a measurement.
{"formula": "WFe22B6", "space_group": "F-43m", "property": "orbital make-up of the electronic states", "method": {"name": "r²SCAN, with Löwdin's projections of the states", "program": "our DFT code", "known_error": "In our tests on 61 crystals, our DFT code and VASP agreed within 0.05 eV on a centre and 1 point on a share nine times in ten, but another choice of orbitals often changes a share by 10 to 60% of itself, and typically moves a centre by 0.1 eV, or by 0.3 for an early metal's d and 0.7 for a metal's p."}, "notes": ["Our DFT code projects the states on free atoms' orbitals, made orthogonal by Löwdin's method, and our own script averages over energy, so counts and shares are approximate.", "A shell's centre is the mean energy of the middle 80% of its filled states, over all its element's atoms, and its marks are the means around their 10% and 90% points. Its count includes its share of the bonds, so a formally empty shell has one too.", "Energies are from the Fermi level, and states are counted down to −12 eV, or −17 for W 5d and B 2p. A shell may have gaps between its marks, so its centre is a mean and needn't be a level. Weight in a distant band can pull a mark far out, and the centre too.", "Densities of states are of both spins, and are converged to about 5%, except beside narrow peaks and in dips. Those at the Fermi level are averaged over about 0.1 eV, so beside a steep edge they take in its tail.", "The rest of the states lies in shells that aren't named, such as most elements' outer s, or in no orbital, as between the atoms. Most metals' empty p shells aren't projected on, so their neighbours' counts and shares take in part of that weight.", "These states are calculated without spin–orbit coupling, which would split W 5d.", "The remaining notes are on the crystal's structure and ground state.", "r²SCAN puts the magnetic metals Cr, Fe and Co too low in energy beside many of their compounds, so one that has been made can seem unstable, most of all where that element is among its competing phases.", "r²SCAN can give a metal moments that are too large, or that the real one lacks, and can choose the wrong order."], "values": {"filled_shells": {"W 5d": {"electrons_per_atom": 5.0, "centre_eV": -3.26, "lower_mark_eV": -5.2, "upper_mark_eV": -1.0}, "Fe 3d": {"electrons_per_atom": 6.7, "centre_eV": -2.8, "lower_mark_eV": -5.0, "upper_mark_eV": -1.0}, "B 2p": {"electrons_per_atom": 2.9, "centre_eV": -4.41, "lower_mark_eV": -6.6, "upper_mark_eV": -1.7}}, "states_at_the_fermi_level_per_eV_per_atom": 0.59, "mean_states_per_eV_per_atom_in_ranges_from_the_fermi_level": {"−1.5 to 0 eV": 0.81, "−0.3 to 0 eV": 0.54, "0 to 0.3 eV": 0.53, "0 to 1.5 eV": 0.73}, "shares_at_the_fermi_level_percent": {"Fe 3d": 79, "B 2p": 7, "W 5d": 3, "the rest": 11}, "states_at_the_fermi_level_per_eV_per_atom_of_its_element": {"W 5d": 0.52, "Fe 3d": 0.61, "B 2p": 0.2}}, "structure": {"cell": {"a": 10.663}, "sites": [["W", "4a", 0, 0, 0], ["Fe", "4b", 0.5, 0.5, 0.5], ["Fe", "4c", 0.25, 0.25, 0.25], ["Fe", "16e", 0.6343, 0.6343, 0.6343], ["Fe", "16e", 0.8686, 0.8686, 0.8686], ["Fe", "48h", 0.078, 0.078, 0.2506], ["B", "24g", 0.5254, 0.25, 0.25]], "relaxed_in": "r²SCAN", "starting_structure": "a calculated one from the Materials Project"}, "ground_state": {"method": "r²SCAN", "program": "our DFT code", "energy_above_hull_meV_per_atom": 43, "magnetic_order": "ferrimagnetic"}, "notes_on_the_results": {"notes": ["Within 1.5 eV of the Fermi level the density of states, per eV and atom and averaged over about 0.1 eV, is highest (1.56) at the lower end of that range. Within 1.5 eV of the Fermi level it is lowest (0.49) at +0.20 eV."]}, "run_times": {"this_property": ["Our DFT code, r²SCAN single point with density of states (29 atoms, 6×6×6 k-mesh, 11×11×11 k-mesh for the density of states, spin-polarised): 4.4 min on 16 vCPUs (Intel Xeon)."]}}